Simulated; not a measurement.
{"formula": "Nb3V3B4", "space_group": "Amm2", "property": "optical response and colour of a metal", "method": {"name": "r²SCAN", "program": "dft", "known_error": "In our tests on 21 metals, its reflectance near 633 nm missed the measured one by 4 percentage points in the median, but by 19 to 28 in copper, TiN and AuAl₂, and in an earlier test by 38 in VN."}, "notes": ["The spectrum is that of independent particles, without local fields or spin–orbit coupling. The free electrons' damping isn't calculated, but taken as 0.1 eV. The transitions between bands are smeared by 0.1 eV, and their lifetimes, which would smooth peaks and dips, are left out.", "A reflectance is a flat surface's at normal incidence, and the colour is that of its mirror reflection in daylight. They and ε are means over polarisations. The film is free-standing and has that mean ε, and the sunlight is AM1.5G. The sphere is far smaller than the wavelength, and a value for a range is a mean over photon energy.", "The lowest plasmon is taken as the first energy at which ε₁ rises through zero with an ε₂ under 2, or under 5 if that zero is sharp. The strongest peak of energy loss can lie far higher. Over 8 eV ε₁ often grazes zero, so the plasmon can be many eV wide, and another zero could have counted. Its energy hasn't been tested against measurement."], "structure": {"cell": {"a": 3.2, "b": 8.426, "c": 8.379}, "sites": [["Nb", "2a", 0, 0, 0], ["Nb", "4d", 0, 0.1813, 0.3232], ["V", "2a", 0, 0, 0.6421], ["V", "4e", 0.5, 0.2463, 0.5729], ["B", "2b", 0.5, 0, 0.2136], ["B", "2b", 0.5, 0, 0.4375], ["B", "4e", 0.5, 0.1061, 0.8143]], "relaxed_in": "r²SCAN", "starting_structure": "a calculated one from the Alexandria database"}, "values": {"unscreened_plasma_energy_of_free_electrons_eV": 4.08, "least_unscreened_plasma_energy_over_polarisations_eV": 3.75, "polarisation_of_plasmon_and_onset": "along a", "lowest_plasmon_eV": 22.54, "interband_onset_eV": null, "reflectance_percent": {"450 nm": 50, "550 nm": 53, "633 nm": 56, "650 nm": 56}, "permittivity_at_633_nm": {"ε1": 2.8, "ε2": 25}, "interband_ε2": {"0.5 eV": 49, "0.75 eV": 47, "1 eV": 43, "1.25 eV": 33, "1.5 eV": 28, "2 eV": 24, "3 eV": 18, "5 eV": 13}, "colour_CIELAB": {"L*": 78, "a*": 1, "b*": 3, "C*": 3}, "sunlight_absorbed_by_an_opaque_piece_percent": 42, "daylight_through_a_10_nm_film_percent": 20, "width_of_hyperbolic_range_eV": 0.0, "absorption_of_a_small_sphere_in_water_um2_per_um3": {"400 to 700 nm": 12, "700 to 1350 nm": 4.4}, "mean_interband_ε2_from_800_to_2500_nm": 40}, "ground_state": {"method": "r²SCAN", "program": "dft", "energy_above_hull_meV_per_atom": 30, "magnetic_order": "none"}, "notes_on_the_results": {"notes": ["The free electrons' plasma energy is 4.08 eV (4.6 along a, 3.7 along b and 3.8 along c). The plasmon is given for light polarised along a, where the crystal conducts best. That polarisation's ε₁ first rises through zero at 1.26 eV, but with an ε₂ of 21 that is too damped to count as a plasmon. The lowest zero that is sharp, or has little loss, is the plasmon at 22.54 eV.", "For light polarised along a, the ε₂ of the transitions between bands is already over 1 at 0.3 eV, the lowest energy that is looked at, so no onset is given. A clear window, in which it stays under 1 just above the plasmon, is looked for only where the plasmon lies under 5 eV.", "At 633 nm, by axis, ε is 7.3 + 25i along a, 2.0 + 26i along b and −0.87 + 25i along c. Depending on the polarisation, it reflects 53% along a, 57% along b and 58% along c, a contrast of 4 points by the unrounded values.", "The absorption of a small sphere of it in water has no strong, clear peak between 0.5 and 5 eV, but rises to 42 μm² per μm³ by 5 eV. The sphere's plasmon needs ε₁ near −3.5 and a small ε₂.", "From 1.35 eV to 2.23 eV, ε₁ is negative for one polarisation and positive for another, and that is the widest of several such stretches. But to count as hyperbolic it has to be larger in size than ε₂ in both, and no such range is 0.05 eV wide. Within that stretch it comes nearest at 2.08 eV, where ε is 6.2 + 24i along a, 1.4 + 24i along b and −1.0 + 22i along c."]}, "run_times": {"this_property": ["r²SCAN single point with independent-particle optics (10 atoms, 512 k-points, 114 bands, k·p interpolation between the k-points): 2.0 min on 4 vCPUs (AMD EPYC)."]}}